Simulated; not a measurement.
{"formula": "NaMnGe2O6", "space_group": "C2/c", "property": "surface energy and band edges", "of": {"face": "(1 0 0)", "terminations": ["2 O, with Ge at 0.68 Å beneath it as cut", "O, with NaMn at 1.04 Å beneath it as cut"]}, "method": {"name": "r²SCAN+U (U = 1.7 eV on Mn) on a slab", "program": "dft"}, "notes": ["The cut breaks 12.3 Na–O (2.45 to 2.74 Å), 4.1 Ge–O (1.74 Å) and 4.1 Mn–O (1.92 Å) bonds per nm², for the two new faces together.", "The slab's two sides differ, so its energy and stress are their means, and any pair of numbers is in the order of the terminations.", "With a U, the d or f electrons at a face may have several states, and no other was sought.", "The slab is bare and stoichiometric. A learned potential (PET-OMat) chose its cut.", "The remaining notes are on the crystal's structure and ground state.", "In our tests on oxides, the gap in r²SCAN with a U missed measured ones by 0.5 eV on average, and was about as often too wide as too narrow.", "r²SCAN+U can choose the wrong magnetic order, or give one to a crystal that really has none."], "caution": "Some of these results are doubtful; see the notes after them.", "structure": {"cell": {"a": 9.854, "b": 8.716, "c": 5.597, "beta": 104.77}, "sites": [["Na", "4e", 0, 0.1967, 0.25], ["Mn", "4e", 0, 0.588, 0.25], ["Ge", "8f", 0.2083, 0.0932, 0.7564], ["O", "8f", 0.1092, 0.419, 0.1535], ["O", "8f", 0.1353, 0.0148, 0.9856], ["O", "8f", 0.1379, 0.2743, 0.6847]], "relaxed_in": "r²SCAN+U (U = 1.7 eV on Mn)", "starting_structure": "a calculated one from the Materials Project", "slab": {"atoms": 100, "thickness_A": 23.8, "surface_cell": {"a": 5.6, "b": 8.72, "gamma": 90.0}}}, "values": {"mean_surface_energy_J_per_m2": null, "ionisation_energy_eV": null, "electron_affinity_eV": null}, "ground_state": {"method": "r²SCAN+U", "program": "dft", "energy_above_hull_meV_per_atom": 3, "magnetic_order": "ferromagnetic"}, "notes_on_the_results": {"notes": ["As cut, the slab has an electric field inside, from a polar cut or from charge that passes between its sides, and it wasn't relaxed. Another termination of this face needn't have one. Such a field tilts a slab's levels, and makes its energy depend on its thickness. So its figures are unreliable, and none is given as a value."], "on_the_method": {"known_error": "None applies, since it gives no value."}}, "run_times": {"this_property": ["The learned potential PET-OMat, first guess at the structure, which DFT may not use (20 atoms): 9 s on 4 vCPUs (Intel Xeon).", "The learned potential PET-OMat, screening and relaxations of candidate slabs, 4 runs: from 1.7 min (at most 96 atoms, 1 face) to 10 min (at most 96 atoms, 13 faces) on 16 vCPUs (AMD EPYC), summing to 22 min.", "r²SCAN+U relaxation in a fixed cell, 11 runs (spin-polarised): from 21 s (20 atoms, 72 k-points, 5 steps) to 5.4 min (100 atoms, 12 k-points, cell with vacuum, 7 steps) on 16 vCPUs (AMD EPYC), summing to 17 min.", "r²SCAN+U single point, 5 runs (20 atoms, spin-polarised): from 23 s (4×4×4 k-mesh) to 2.0 min (160 k-points) on 4 vCPUs, summing to 4.5 min.", "r²SCAN+U single point, 11 runs (spin-polarised): from 27 s (40 atoms, 9 k-points, cell with vacuum) to 18 min (100 atoms, 70 k-points, cell with vacuum) on 16 vCPUs (AMD EPYC), summing to 36 min.", "r²SCAN+U single point with band energies, 3 runs (spin-polarised, cell with vacuum): from 3.2 min (60 atoms, 30 k-points, bands at 29 k-points) to 6.2 min (100 atoms, 20 k-points, bands at 20 k-points) on 16 vCPUs (AMD EPYC), summing to 15 min.", "r²SCAN+U single point with band energies (20 atoms, 32 k-points, bands at 1 k-point, spin-polarised): 16 s on 4 vCPUs (AMD EPYC).", "HSE06 single point (20 atoms, 32 k-points, spin-polarised): 24 s on 16 vCPUs (AMD EPYC).", "HSE06 single point (40 atoms, 9 k-points, spin-polarised, cell with vacuum): 35 min on 16 vCPUs (AMD EPYC).", "HSE06 single point, unfinished (60 atoms, 9 k-points, spin-polarised, cell with vacuum): 10 h on 16 vCPUs (AMD EPYC).", "Together these used 194 vCPU-hours.", "These runs were for 4 cuts of its faces together."]}}